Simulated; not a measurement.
{"formula": "ScPt2In", "space_group": "Fm-3m", "property": "electron–phonon coupling and superconductivity", "method": {"name": "An attempt at harmonic phonons and their coupling to the electrons by linear response in r²SCAN, without spin–orbit coupling", "program": "dft", "known_error": "In our tests, several metals that have been made had an imaginary phonon in PBEsol, and of the 48 that didn't, three had one in r²SCAN."}, "notes": ["The remaining notes are on the crystal's structure and ground state.", "A real form can lie above another if it is made at high pressure or temperature. DFT can also misrank two forms, as r²SCAN puts rutile above anatase, and hcp Co above bcc."], "values": {"electron_phonon_coupling_lambda": null, "superconducting_temperature_K": null}, "structure": {"cell": {"a": 6.547}, "sites": [["Sc", "4a", 0, 0, 0], ["Pt", "8c", 0.25, 0.25, 0.25], ["In", "4b", 0.5, 0.5, 0.5]], "relaxed_in": "r²SCAN", "starting_structure": "a calculated one from the Materials Project"}, "ground_state": {"method": "r²SCAN", "program": "dft", "energy_above_hull_meV_per_atom": 12, "magnetic_order": "none"}, "notes_on_the_results": {"notes": ["No value is given. In r²SCAN it has an imaginary harmonic phonon, of 4.6i meV at q = (0.5, 0.5, 0) in the reciprocal axes of the cell that is given. The crystal may distort, or be held by its atoms' own motion, or the functional may be wrong. A mode this small can also come from too few k-points. In that phonon, Pt has 64% of the atoms' mean square displacement, In 19% and Sc 16%. Of the mean square motion between Pt and its nearest neighbours (In and Sc), 3% is along the bonds and the rest across them. There were 2 runs, in which the phonons' mesh, the k-points and the Fermi surface's mesh stood for supercells of the following widths. At 14, 42 and 102 Å, a calculated phonon was imaginary, at 1.0i meV. At 19, 37 and 111 Å, a calculated phonon was imaginary, at 4.6i meV. Spin–orbit coupling is left out, which may matter with Pt.", "The remaining notes are on the crystal's structure and ground state.", "The crystal lies 12 meV per atom above another structure of this formula, one from our own calculations in space group Pmma."]}, "run_times": {"this_property": ["r²SCAN single point (4 atoms, 5×5×5 k-mesh): 4 s on 4 vCPUs (Intel Xeon Platinum 8259CL).", "r²SCAN relaxation, 2 runs (4 atoms, 4 steps): 7 s (8×8×8 k-mesh) and 9 s (14×14×14 k-mesh) on 4 vCPUs.", "r²SCAN DFPT electron–phonon coupling with its ground state, Boltzmann resistivity and Eliashberg equations, stopped early after an imaginary phonon (4 atoms, 9×9×9 k-mesh, 3×3×3 q-mesh): 5.2 min on 16 vCPUs (AMD EPYC).", "r²SCAN DFPT electron–phonon coupling with its ground state, Boltzmann resistivity and Eliashberg equations, stopped early after an imaginary phonon (4 atoms, 8×8×8 k-mesh, 4×4×4 q-mesh): 59 s on 16 vCPUs (AMD EPYC).", "Together these used 1.7 vCPU-hours."]}}